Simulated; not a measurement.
{"formula": "Ca2MgAg3Al4", "space_group": "P-4m2", "property": "orbital make-up of the electronic states", "method": {"name": "r²SCAN, with Löwdin's projections of the states", "program": "our DFT code", "known_error": "In our tests on 61 crystals, our DFT code and VASP agreed within 0.05 eV on a centre and 1 point on a share nine times in ten, but another choice of orbitals often changes a share by 10 to 60% of itself, and typically moves a centre by 0.1 eV, or by 0.3 for an early metal's d and 0.7 for a metal's p."}, "notes": ["Our DFT code projects the states on free atoms' orbitals, made orthogonal by Löwdin's method, and our own script averages over energy, so counts and shares are approximate.", "A shell's centre is the mean energy of the middle 80% of its filled states, over all its element's atoms, and its marks are the means around their 10% and 90% points. Its count includes its share of the bonds, so a formally empty shell has one too.", "Energies are from the Fermi level, and states are counted down to −12 eV, or −17 for Al 3p. A shell may have gaps between its marks, so its centre is a mean and needn't be a level. Weight in a distant band can pull a mark far out, and the centre too.", "Densities of states are of both spins, and are converged to about 5%, except beside narrow peaks and in dips. Those at the Fermi level are averaged over about 0.1 eV, so beside a steep edge they take in its tail.", "The rest of the states lies in shells that aren't named, such as most elements' outer s, or in no orbital, as between the atoms. Most metals' empty p shells aren't projected on, so their neighbours' counts and shares take in part of that weight.", "The empty d shell of Ca is projected on for the shares, and not for the counts.", "The d shell of Ca is wide enough to take in part of the neighbours' states, so its weight at the Fermi level can be too high."], "values": {"filled_shells": {"Ag 4d": {"electrons_per_atom": 9.8, "centre_eV": -5.53, "lower_mark_eV": -6.2, "upper_mark_eV": -4.7}, "Al 3p": {"electrons_per_atom": 2.8, "centre_eV": -2.34, "lower_mark_eV": -6.1, "upper_mark_eV": -0.3}}, "states_at_the_fermi_level_per_eV_per_atom": 0.48, "mean_states_per_eV_per_atom_in_ranges_from_the_fermi_level": {"−1.5 to 0 eV": 0.45, "−0.3 to 0 eV": 0.49, "0 to 0.3 eV": 0.46, "0 to 1.5 eV": 0.34}, "shares_at_the_fermi_level_percent": {"Al 3p": 59, "Ca 3d": 19, "Ag 4d": 4, "the rest": 18}, "states_at_the_fermi_level_per_eV_per_atom_of_its_element": {"Ca 3d": 0.45, "Ag 4d": 0.07, "Al 3p": 0.7}}, "structure": {"cell": {"a": 4.226, "c": 11.856}, "sites": [["Ca", "2g", 0, 0.5, 0.2613], ["Mg", "1a", 0, 0, 0], ["Ag", "1b", 0.5, 0.5, 0], ["Ag", "2g", 0, 0.5, 0.6338], ["Al", "1c", 0.5, 0.5, 0.5], ["Al", "1d", 0, 0, 0.5], ["Al", "2g", 0, 0.5, 0.8496]], "relaxed_in": "r²SCAN", "starting_structure": "a calculated one from the Alexandria database"}, "ground_state": {"method": "r²SCAN", "program": "our DFT code", "energy_above_hull_meV_per_atom": 93, "magnetic_order": "none"}, "notes_on_the_results": {"notes": ["Within 1.5 eV of the Fermi level the density of states, per eV and atom and averaged over about 0.1 eV, is highest (0.53) at −0.55 eV. It stays above half of that from −2.23 to +0.93 eV, which reaches beyond those 1.5 eV. Within 1.5 eV of the Fermi level it is lowest (0.19) at +1.40 eV."]}, "run_times": {"this_property": ["Our DFT code, r²SCAN single point with density of states, 2 runs (10 atoms, 243 k-points, 1,536-point k-mesh for the density of states): 21 to 28 s each on 16 vCPUs.", "Of these, the runs added for the analysis of the shells (methods run: r²SCAN) used 7.5 vCPU-minutes.", "Of these, the runs added for the analysis of the Fermi level (methods run: r²SCAN) used 5.6 vCPU-minutes.", "A calculation may also rest on runs that weren't added for it."]}}